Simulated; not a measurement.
{"formula": "Li4Ni3Fe3Sn2O16", "space_group": "Cm", "property": "relaxed structure and formation energy", "method": {"name": "r²SCAN+U (U = 2.4 eV on Ni and 2.5 eV on Fe)", "program": "dft", "known_error": "On oxides and halides with a U in our tests, it missed measured formation enthalpies by 0.03 eV per atom and volumes by 1% on average. Its competing phases and elements may have used any of our builds. Put on one zero, their energies agreed within 0.13 meV per atom in nine of ten, but about one magnetic run in fifty ended in another state."}, "notes": ["A learned potential took the relaxation's first steps, and DFT finished it. No distortion of lower symmetry was looked for, except any that an order of spins or orbitals brings, so the crystal may be unstable against one.", "The values with spin–orbit coupling rest on a further run, with no atom moved and the spins started along c. All the others leave it out.", "The hull is built from a list of measured and predicted phases of these elements, in the same method. Most of those were relaxed by a learned potential and then loosely by DFT, which in a few left the potential's cell as it was.", "The energies of the metals with a U, and of O₂, F₂ and Cl₂, each have a shift that is fitted to measured formation enthalpies.", "A label such as Li1 counts that element's sites, in the structure's order.", "In our tests on oxides, the gap in r²SCAN with a U missed measured ones by 0.5 eV on average, and was about as often too wide as too narrow.", "r²SCAN+U can choose the wrong magnetic order, or give one to a crystal that really has none."], "caution": "Some of these results are doubtful; see the notes after them.", "values": {"formation_energy_eV_per_atom": -1.612, "energy_above_hull_meV_per_atom": 50, "band_gap_eV": 0.31, "gap_is_direct": false, "least_direct_gap_eV": 0.75, "density_g_per_cm3": 5.08, "volume_Å3_per_atom": 10.09, "magnetic_order": "ferrimagnetic", "kind_of_order_is_decided_in_this_method": true, "net_moment_μB_per_formula_unit": 12.0, "formation_energy_with_spin_orbit_eV_per_atom": -1.611, "band_gap_with_spin_orbit_eV": 0.32, "dimensions_of_bonding": 3, "is_polar": true, "nearest_neighbours_Å": {"Li–O": 1.78, "Ni–O": 1.86, "Fe–O": 1.87, "Sn–O": 2.02}, "neighbours": {"Li1 and Li2": "4 O at 1.78 to 1.93 Å [LiO₄, with angles of 89 to 124°]", "Li3 and Li4": "4 O at 1.88 to 2.04 Å [LiO₄ tetrahedron, angles 105 to 113°]", "Ni1": "6 O at 1.86 to 1.93 Å [NiO₆ octahedron, angles 83 to 94°]", "Ni2": "6 O at 1.86 to 2.14 Å [NiO₆ octahedron, uneven bonds, angles 80 to 98°]", "Fe1": "6 O at 1.87 to 2.08 Å [FeO₆ octahedron, uneven bonds, angles 83 to 97°]", "Fe2": "6 O at 1.98 to 2.07 Å [FeO₆ octahedron, angles 77 to 103°]", "Sn1 and Sn2": "6 O at 2.02 to 2.14 Å [SnO₆ octahedron, angles 73 to 98°]", "O1": "1 Li at 1.79 Å, 1 Ni at 1.86 Å and 2 Fe at 1.98 Å", "O2 and O5": "1 Li at 1.88 to 1.93 Å, 2 Fe at 2.00 to 2.01 Å and 1 Sn at 2.02 to 2.08 Å", "O3": "2 Ni at 1.87 Å, 1 Li at 2.03 Å and 1 Fe at 2.08 Å", "O4 and O7": "1 Li at 1.86 to 1.94 Å, 2 Ni at 1.95 to 1.97 Å and 1 Sn at 2.03 to 2.12 Å", "O6": "1 Ni at 1.89 Å, 2 Fe at 1.99 Å and 1 Li at 2.04 Å", "O8": "1 Li at 1.78 Å, 2 Ni at 1.86 Å and 1 Fe at 2.07 Å", "O9, O11 and O12": "1 Fe at 1.87 to 2.07 Å, 1 Li at 1.90 to 1.93 Å, 1 Sn at 2.05 to 2.12 Å and 1 Ni at 1.93 to 2.14 Å", "O10": "1 Ni at 1.88 Å, 1 Li at 1.98 Å, 1 Fe at 2.07 Å and 1 Sn at 2.14 Å"}, "shortest_distances_of_other_pairs_Å": {"Li–Ni": 2.7, "Li–Fe": 2.71, "Fe–Fe": 2.84, "Ni–Ni": 2.85, "Ni–Fe": 2.89, "Fe–Sn": 3.05, "Ni–Sn": 3.09, "Li–Sn": 3.34, "Li–Li": 3.41}, "lowest_mixture_of_other_formulas": [{"formula": "Li2NiO3", "space_group": "C2/m", "share_of_atoms": 0.411, "formation_energy_eV_per_atom": -1.604, "structure_is_from": "the Materials Project"}, {"formula": "NiFe2O4", "space_group": "Imma", "share_of_atoms": 0.271, "formation_energy_eV_per_atom": -1.598, "structure_is_from": "the Materials Project"}, {"formula": "SnO2", "space_group": "P4_2/mnm", "share_of_atoms": 0.214, "formation_energy_eV_per_atom": -1.968, "structure_is_from": "the Materials Project"}, {"formula": "LiFe5O8", "space_group": "P4_332", "share_of_atoms": 0.083, "formation_energy_eV_per_atom": -1.789, "structure_is_from": "the Materials Project"}, {"formula": "O2", "share_of_atoms": 0.021}], "energy_above_that_mixture_meV_per_atom": 50}, "structure": {"cell": {"a": 10.268, "b": 5.762, "c": 9.555, "beta": 90.43}, "sites": [["Li", "2a", 0, 0, 0], ["Li", "2a", 0.011, 0, 0.5021], ["Li", "2a", 0.3567, 0, 0.405], ["Li", "2a", 0.6679, 0, 0.9005], ["Ni", "2a", 0.8377, 0, 0.2207], ["Ni", "4b", 0.4243, 0.2471, 0.7207], ["Fe", "2a", 0.179, 0, 0.722], ["Fe", "4b", 0.0921, 0.2532, 0.2213], ["Sn", "2a", 0.3335, 0, 0.9963], ["Sn", "2a", 0.686, 0, 0.4989], ["O", "2a", -0.003, 0, 0.3156], ["O", "2a", 0.1636, 0, 0.1015], ["O", "2a", 0.3557, 0, 0.6177], ["O", "2a", 0.4852, 0, 0.8474], ["O", "2a", 0.5336, 0, 0.3547], ["O", "2a", 0.6827, 0, 0.1132], ["O", "2a", 0.8582, 0, 0.6049], ["O", "2a", 0.997, 0, 0.8139], ["O", "4b", 0.1029, 0.2324, 0.6069], ["O", "4b", 0.2617, 0.2785, 0.3397], ["O", "4b", 0.2551, 0.2211, 0.8403], ["O", "4b", 0.4199, 0.2638, 0.1082]], "relaxed_in": "r²SCAN+U (U = 2.4 eV on Ni and 2.5 eV on Fe)", "before_relaxation": {"source": "a calculated one from the Materials Project", "space_group": "Cm", "cell": {"a": 10.316, "b": 5.877, "c": 9.691, "beta": 90.73}, "sites": [["Li", "2a", 0, 0, 0], ["Li", "2a", 0.0018, 0, 0.5028], ["Li", "2a", 0.3367, 0, 0.403], ["Li", "2a", 0.6651, 0, 0.8999], ["Ni", "2a", 0.8315, 0, 0.2217], ["Ni", "4b", 0.4156, 0.2464, 0.7213], ["Fe", "2a", 0.1708, 0, 0.7221], ["Fe", "4b", 0.0859, 0.2547, 0.2215], ["Sn", "2a", 0.3329, 0, 0.9976], ["Sn", "2a", 0.6716, 0, 0.4992], ["O", "2a", 0.0013, 0, 0.3146], ["O", "2a", 0.1622, 0, 0.1076], ["O", "2a", 0.3379, 0, 0.6189], ["O", "2a", 0.4803, 0, 0.8409], ["O", "2a", 0.5189, 0, 0.3487], ["O", "2a", 0.6663, 0, 0.1139], ["O", "2a", 0.847, 0, 0.6094], ["O", "2a", 0.9977, 0, 0.8114], ["O", "4b", 0.0871, 0.24, 0.6072], ["O", "4b", 0.2467, 0.2772, 0.3472], ["O", "4b", 0.2555, 0.2249, 0.8473], ["O", "4b", 0.4203, 0.2606, 0.1058]]}}, "notes_on_the_results": {"notes": ["Through its 4 O, each Li shares edges with 0 to 2 Ni and 0 to 2 Fe, and corners with 1 to 5 Ni, 1 to 5 Fe and 3 Sn. Through its 6 O, Ni1 shares edges with 1 Li, 4 Fe and 1 Sn, and corners with 4 Li and 2 Sn. Through its 6 O, Ni2 shares edges with 1 Li, 2 Ni, 2 Fe and 1 Sn, and corners with 4 Li and 2 Sn. Through its 6 O, Fe1 shares edges with 1 Li, 4 Ni and 1 Sn, and corners with 4 Li and 2 Sn. Through its 6 O, Fe2 shares edges with 1 Li, 2 Ni, 2 Fe and 1 Sn, and corners with 4 Li and 2 Sn. Through its 6 O, Sn1 shares edges with 2 Ni and 1 Fe, and corners with 6 Li, 2 Ni and 4 Fe. Through its 6 O, Sn2 shares edges with 1 Ni and 2 Fe, and corners with 6 Li, 4 Ni and 2 Fe.", "The formation energy is relative to bcc Li, Ni's fitted energy, Fe's fitted energy, grey Sn and O₂'s fitted energy.", "No other structure of this formula was found to lie lower.", "Occupations of the d shells' natural orbitals, out of 1 for each spin, with U = 2.5 eV on Fe and 2.4 eV on Ni: Ni1, majority 1.00 × 3, 0.53 × 2 and minority 1.00 × 3, 0.53, 0.52; Ni2, majority 1.00 × 3, 0.99, 0.60 and minority 1.00 × 3, 0.35, 0.22; Fe1, majority 1.00 × 3, 0.99, 0.72 and minority 0.37, 0.31, 0.14, 0.13, 0.12; Fe2, majority 1.00 × 3, 0.99 × 2 and minority 0.29, 0.26, 0.09, 0.08, 0.06.", "The electrons with a U may settle in several states, and this is the lowest that a search found in this cell.", "The band gap runs from the top of the valence bands at the zone-boundary point k = (0, 0, 0.5) in the majority spin to the bottom of the conduction bands at the zone-boundary point k = (0.5, 0.5, 0) in the other. The least direct gap within one spin lies at the zone-boundary point k = (0, 0, 0.5). Here k is in the reciprocal axes of the conventional cell."]}, "run_times": {"relaxation_and_ground_state": ["The learned potential PET-OMat, first guess at the structure, which DFT may not use (28 atoms): 11 s on 4 vCPUs (Intel Xeon).", "r²SCAN+U single point, 43 runs: from 16 s (28 atoms, 16 k-points, spin-polarised, light settings) to 4.6 min (56 atoms, 36 k-points, spin-polarised, light settings) on 4 vCPUs, summing to 66 min.", "r²SCAN+U single point, 11 runs (spin-polarised): from 14 s (28 atoms, 50 k-points, light settings) to 2.7 min (56 atoms, 36 k-points, light settings) on 16 vCPUs, summing to 13 min.", "r²SCAN+U single point, 3 runs (spin-polarised): from 5 s (56 atoms, 32 k-points, light settings) to 6 s (28 atoms, 160 k-points) on one H100 GPU, summing to 17 s.", "r²SCAN+U search for the lowest filling of the orbitals, 4 runs (28 atoms, spin-polarised, light settings): from 56 s (15 k-points) to 4.6 min (9 k-points) on 4 vCPUs, summing to 14 min.", "r²SCAN+U relaxation, 5 runs (spin-polarised): from 55 s (28 atoms, 60 k-points, 7 steps) to 2.6 min (28 atoms, 128 k-points, 12 steps) on 16 vCPUs (AMD EPYC), summing to 7.1 min.", "r²SCAN+U relaxation (28 atoms, 160 k-points, spin-polarised, 15 steps): 28 s on one H100 GPU.", "r²SCAN+U single point with band energies (28 atoms, 160 k-points, bands at 147 k-points, spin-polarised): 93 s on 16 vCPUs (AMD EPYC).", "r²SCAN+U single point with band energies (28 atoms, 160 k-points, bands at 59 k-points, spin-polarised): 6 s on one H100 GPU.", "r²SCAN+U single point with band energies, 2 runs (28 atoms, spin-polarised): 1.7 min (50 k-points, bands at 18 k-points) and 3.1 min (160 k-points, bands at 15 k-points) on 4 vCPUs (Intel Xeon 6975P-C).", "r²SCAN+U+SOC single point with band energies (28 atoms, 50 k-points, bands at 18 k-points): 71 s on 16 vCPUs (AMD EPYC).", "Together these used 12 vCPU-hours and 51 s of an H100."]}}